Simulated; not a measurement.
{"formula": "La4Pt2In5", "space_group": "P2/m", "property": "relaxed structure and formation energy", "method": {"name": "r²SCAN", "program": "dft", "known_error": "On alloys and other crystals with few anions or none in our tests, it missed measured formation enthalpies by 0.05 eV per atom and volumes by 1.5% on average. Its competing phases and elements may have used any of our builds. Put on one zero, their energies agreed within 0.13 meV per atom in nine of ten, but about one magnetic run in fifty ended in another state."}, "notes": ["A learned potential took the relaxation's first steps, and DFT finished it. No distortion of lower symmetry was looked for, except any that an order of spins or orbitals brings, so the crystal may be unstable against one.", "The values with spin–orbit coupling rest on a further run, with no atom moved. All the others leave it out.", "The hull is built from a list of measured and predicted phases of these elements, in the same method. Most of those were relaxed by a learned potential and then loosely by DFT, which in a few left the potential's cell as it was.", "In our tests the cohesive energies of 22 transition metals missed by 0.4 eV per atom on average, and a compound carries its elements' errors in proportion.", "The states at the Fermi level are averaged over about 0.1 eV.", "A label such as La1 counts that element's sites, in the structure's order.", "The formation energy is relative to double hcp La, fcc Pt and tetragonal In.", "Our list of phases has no other structure of this formula, so none was compared."], "values": {"formation_energy_eV_per_atom": -0.831, "energy_above_hull_meV_per_atom": 84, "cohesive_energy_eV_per_atom": 4.38, "band_gap_eV": 0.0, "states_at_fermi_level_per_eV_per_atom": 0.7, "unenhanced_sommerfeld_coefficient_mJ_per_K2_per_mol_of_atoms": 1.64, "density_g_per_cm3": 8.3, "volume_Å3_per_atom": 27.63, "magnetic_order": "none", "formation_energy_with_spin_orbit_eV_per_atom": -0.822, "band_gap_with_spin_orbit_eV": 0.0, "states_at_fermi_level_with_spin_orbit_per_eV_per_atom": 0.7, "dimensions_of_bonding": 3, "is_polar": false, "nearest_neighbours_Å": {"Pt–Pt": 2.95, "La–Pt": 2.97, "In–In": 3.01, "Pt–In": 3.02}, "neighbours": {"La1": "4 Pt (2 at 3.08 and 2 at 3.14 Å), 6 In (4 at 3.48 and 2 at 3.51 Å) and 3 La (2 at 3.83 and 1 at 3.92 Å)", "La2": "2 Pt at 2.97 Å (80° apart), 8 In at 3.42 to 3.54 Å and 3 La (2 at 3.83 and 1 at 4.04 Å)", "Pt": "1 Pt at 2.95 Å, 6 La (2 at 2.97, 2 at 3.08 and 2 at 3.14 Å) and 2 In at 3.02 and 3.03 Å", "In1": "4 In (2 at 3.01 and 2 at 3.10 Å) and 4 La at 3.47 Å", "In2": "1 Pt at 3.02 Å, 2 In at 3.10 Å and 6 La (2 at 3.48, 2 at 3.49 and 2 at 3.51 Å)", "In3": "2 In at 3.01 and 3.10 Å, 1 Pt at 3.03 Å and 6 La (2 at 3.42, 2 at 3.48 and 2 at 3.54 Å)"}, "lowest_mixture_of_other_formulas": [{"formula": "LaPtIn", "space_group": "P-62m", "share_of_atoms": 0.491, "formation_energy_eV_per_atom": -1.104, "structure_is_from": "the Materials Project"}, {"formula": "La3In5", "space_group": "Cmcm", "share_of_atoms": 0.4, "formation_energy_eV_per_atom": -0.686, "structure_is_by_analogy": true}, {"formula": "La11Pt4In9", "space_group": "Cmmm", "share_of_atoms": 0.109, "formation_energy_eV_per_atom": -0.903, "structure_is_by_analogy": true}], "energy_above_that_mixture_meV_per_atom": 84}, "structure": {"cell": {"a": 7.918, "b": 3.828, "c": 10.057, "beta": 94.46}, "sites": [["La", "2m", 0.2672, 0, 0.5539], ["La", "2m", 0.332, 0, 0.1412], ["Pt", "2n", 0.4286, 0.5, 0.3603], ["In", "1b", 0, 0.5, 0], ["In", "2n", 0.0477, 0.5, 0.3085], ["In", "2n", 0.3088, 0.5, 0.8437]], "relaxed_in": "r²SCAN", "before_relaxation": {"source": "a calculated one from the Alexandria database", "space_group": "P2/m", "cell": {"a": 7.952, "b": 3.836, "c": 10.07, "beta": 94.54}, "sites": [["La", "2m", 0.2704, 0, 0.5559], ["La", "2m", 0.3284, 0, 0.1423], ["Pt", "2n", 0.4277, 0.5, 0.3597], ["In", "1b", 0, 0.5, 0], ["In", "2n", 0.0466, 0.5, 0.3128], ["In", "2n", 0.3129, 0.5, 0.8453]]}}, "notes_on_the_results": {"notes": ["No lower state came from starting with parallel or opposed spins."]}, "run_times": {"relaxation_and_ground_state": ["The learned potential PET-MAD, first guess at the structure, which DFT may not use (11 atoms): 12 s on 4 vCPUs (Intel Xeon).", "r²SCAN single point, 4 runs (11 atoms): from 13 s (120 k-points, light settings) to 24 s (30 k-points, spin-polarised) on 4 vCPUs (Intel Xeon), summing to 78 s.", "r²SCAN single point, 9 runs: from 7 s (11 atoms, 280 k-points) to 47 s (22 atoms, 60 k-points, spin-polarised, light settings) on 16 vCPUs, summing to 2.8 min.", "r²SCAN relaxation, 2 runs (11 atoms): 9 s (120 k-points, 5 steps) and 18 s (280 k-points, 4 steps) on 16 vCPUs.", "r²SCAN single point with band energies (11 atoms, 144 k-points, bands at 234 k-points): 21 s on 16 vCPUs (Intel Xeon).", "r²SCAN single point with density of states (11 atoms, 72 k-points, 576-point k-mesh for the density of states): 15 s on 16 vCPUs (AMD EPYC).", "r²SCAN+SOC single point with density of states (11 atoms, 72 k-points, 576-point k-mesh for the density of states): 45 s on 16 vCPUs (AMD EPYC).", "Together these used 79 vCPU-minutes."]}}